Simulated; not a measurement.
{"formula": "W2FeB2", "space_group": "Immm", "property": "electric field gradients and quadrupole couplings", "method": {"name": "r²SCAN", "program": "dft", "known_error": "In our tests on 74 crystals, none a known magnet or with a U, 83 quadrupole couplings lay typically 10% from the measured ones, but small ones can be far off, and in four salts with nearly degenerate d orbitals Fe's Mössbauer splittings were mostly 1.6 to 3 times too large."}, "notes": ["The gradients are for atoms at rest. Vzz is the tensor's principal value of largest size. A coupling is the size of eQVzz/h, for the isotope's tabulated quadrupole moment Q (Stone, IAEA, INDC(NDS)-0833, 2021).", "Spin–orbit coupling is left out, which can move the gradients at and beside W. In our tests it moved some heavy elements' by next to nothing, and Bi's in Bi₂Se₃ by over half.", "We haven't compared a gradient at W with measurement, so the known error doesn't cover it.", "The gradients are those of the magnetic state, whose order, uneven filling of the orbitals or slight distortion can give a site a gradient or an asymmetry that the structure's symmetry forbids. Where it makes a site's atoms differ, the largest is given. An NQR line leaves out the hyperfine field of that order, which would split it.", "The remaining notes are on the crystal's structure and ground state.", "A real form can lie above another if it is made at high pressure or temperature. DFT can also misrank two forms, as r²SCAN puts rutile above anatase, and hcp Co above bcc.", "r²SCAN puts the magnetic metals Cr, Fe and Co too low in energy beside many of their compounds, so one that has been made can seem unstable, most of all where that element is among its competing phases.", "r²SCAN can give a metal moments that are too large, or that the real one lacks, and can choose the wrong order."], "caution": "Some of these results are doubtful; see the notes after them.", "structure": {"cell": {"a": 3.12, "b": 4.64, "c": 7.143}, "sites": [["W", "4i", 0, 0, 0.2967], ["Fe", "2b", 0, 0.5, 0.5], ["B", "4g", 0, 0.3027, 0]], "relaxed_in": "r²SCAN", "starting_structure": "a calculated one from the Materials Project"}, "values": {"sites": {"W": {"Vzz_1e21_V_per_m2": 2.77, "asymmetry": 0.04}, "Fe": {"Vzz_1e21_V_per_m2": 2.69, "asymmetry": 0.82}, "B": {"Vzz_1e21_V_per_m2": -0.37, "asymmetry": 0.58, "Vzz_axis": "along a", "isotope": "11B", "quadrupole_coupling_size_MHz": 0.363, "highest_NQR_line_MHz": 0.191}}}, "ground_state": {"method": "r²SCAN", "program": "dft", "energy_above_hull_meV_per_atom": 16, "magnetic_order": "antiferromagnetic", "kind_of_order_is_decided_in_this_method": false}, "notes_on_the_results": {"notes": ["By Löwdin's projections, B's p orbital along the axis of Vzz holds 0.95 electrons, and the two across it 0.91 each on average. These counts move charge from anions to cations, so they compare only between sites with like neighbours, and to about 0.03 electron. In our tests an imbalance of under 0.2 electron followed the gradient poorly.", "At W and Fe, a coarser mesh of k-points may change the gradient by up to a quarter, or by 0.04 × 10²¹ V/m² where it is small.", "Where the asymmetry is near 1, Vzz's sign and axis say little.", "The remaining notes are on the crystal's structure and ground state.", "The crystal lies 16 meV per atom above another structure of this formula, one from the Materials Project in space group P4/mbm.", "The magnetic order is undecided, since the lowest states are too close to rank with confidence.", "In its magnetic order, a distortion strains the crystal by up to 0.3%, which is averaged out in the structure that is given."]}, "run_times": {"this_property": ["r²SCAN single point with electric field gradients, 2 runs (10 atoms, spin-polarised): 45 s (1,920 k-points) and 94 s (4,200 k-points) on 16 vCPUs (AMD EPYC).", "r²SCAN single point (10 atoms, 1,024 k-points, spin-polarised): 32 s on 16 vCPUs (AMD EPYC).", "Together these used 46 vCPU-minutes."]}}